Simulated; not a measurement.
{"formula": "CrReO4", "space_group": "C2/m", "property": "relaxed structure and formation energy", "method": {"name": "r²SCAN+U (U = 1 eV on Cr)", "program": "dft", "known_error": "On oxides and halides with a U in our tests, it missed measured formation enthalpies by 0.03 eV per atom and volumes by 1% on average. Its competing phases and elements may have used any of our builds. Put on one zero, their energies agreed within 0.13 meV per atom in nine of ten, but about one magnetic run in fifty ended in another state."}, "notes": ["The values with spin–orbit coupling rest on a further run, with no atom moved and the spins started along c. All the others leave it out.", "The hull is built from a list of measured and predicted phases of these elements, in the same method. Most of those were relaxed by a learned potential and then loosely by DFT, which in a few left the potential's cell as it was.", "The energies of the metals with a U, and of O₂, F₂ and Cl₂, each have a shift that is fitted to measured formation enthalpies.", "A label such as O1 counts that element's sites, in the structure's order.", "The formation energy is relative to Cr's fitted energy, hcp Re and O₂'s fitted energy.", "A non-collinear magnetic order, of which none was calculated, may be lower.", "The magnetic orders were compared without spin–orbit coupling, which is strong on Re, and can change which is lowest.", "r²SCAN+U can choose the wrong magnetic order, or give one to a crystal that really has none."], "caution": "Some of these results are doubtful; see the notes after them.", "structure": {"cell": {"a": 9.274, "b": 5.685, "c": 4.685, "beta": 92.22}, "sites": [["Cr", "4i", 0.2378, 0, 0.5077], ["Re", "4g", 0, 0.2772, 0], ["O", "4i", 0.094, 0, 0.8123], ["O", "4i", 0.3828, 0, 0.2138], ["O", "8j", 0.145, 0.2609, 0.2987]], "relaxed_in": "r²SCAN+U (U = 1 eV on Cr)", "before_relaxation": {"source": "a measured one from the Crystallography Open Database", "space_group": "C2/m", "cell": {"a": 9.348, "b": 5.697, "c": 4.612, "beta": 91.99}, "sites": [["Cr", "4i", 0.247, 0, 0.495], ["Re", "4g", 0, 0.2737, 0], ["O", "4i", 0.0896, 0, 0.755], ["O", "4i", 0.3751, 0, 0.218], ["O", "8j", 0.1483, 0.2697, 0.2933]]}}, "values": {"formation_energy_eV_per_atom": -2.051, "energy_above_hull_meV_per_atom": 0, "band_gap_eV": 0.0, "states_at_fermi_level_per_eV_per_atom": 0.08, "unenhanced_sommerfeld_coefficient_mJ_per_K2_per_mol_of_atoms": 0.19, "density_g_per_cm3": 8.13, "volume_Å3_per_atom": 10.28, "magnetic_order": "antiferromagnetic", "kind_of_order_is_decided_in_this_method": true, "net_moment_μB_per_formula_unit": 0.0, "formation_energy_with_spin_orbit_eV_per_atom": -2.041, "band_gap_with_spin_orbit_eV": 0.0, "states_at_fermi_level_with_spin_orbit_per_eV_per_atom": 0.08, "dimensions_of_bonding": 3, "is_polar": false, "nearest_neighbours_Å": {"Re–O": 1.91, "Cr–O": 1.94}, "neighbours": {"Cr": "6 O (2 at 1.94, 3 at 1.96 and 1 at 1.99 Å) [CrO₆ octahedron, angles 86 to 99°]", "Re": "6 O (2 at 1.91, 2 at 1.97 and 2 at 2.02 Å) and 1 Re at 2.53 Å [ReO₆ octahedron, angles 77 to 100°]", "O1": "1 Cr at 1.99 Å and 2 Re at 2.02 Å", "O2": "1 Cr at 1.96 Å and 2 Re at 1.97 Å", "O3": "1 Re at 1.91 Å and 2 Cr at 1.94 and 1.96 Å"}, "shortest_distances_of_other_pairs_Å": {"Cr–Cr": 2.85, "Cr–Re": 3.52}, "lowest_mixture_of_other_formulas": [{"formula": "Cr2O3", "space_group": "R-3c", "share_of_atoms": 0.417, "formation_energy_eV_per_atom": -2.375, "structure_is_from": "the Materials Project"}, {"formula": "ReO3", "space_group": "Pm-3m", "share_of_atoms": 0.333, "formation_energy_eV_per_atom": -1.876, "structure_is_from": "the Materials Project"}, {"formula": "ReO2", "space_group": "Pbcn", "share_of_atoms": 0.25, "formation_energy_eV_per_atom": -1.743, "structure_is_from": "the Materials Project"}], "energy_above_that_mixture_meV_per_atom": 0}, "measured": ["Measured at an unlisted temperature: a = 9.348 Å, b = 5.697 Å, c = 4.612 Å and β = 91.99° (Mikhailova et al., Journal of Solid State Chemistry 182, 1506, 2009; COD 1528741). The relaxed volume is 0.6% larger. In the measured cell, the relaxed fractional coordinates put every atom within 0.27 Å of its measured place.", "The measured magnetic order of its Cr atoms is antiferromagnetic, doubling the 4.6 Å axis, at 2 K, by neutron diffraction, on a powder (Alonso and Fernandez Diaz, Experimental report 5-31-2464, 2017).", "A real order can be non-collinear, or repeat over a longer distance than any of the few arrangements that are calculated.", "Measured: volume 10.23 Å³/atom (diffraction)."], "notes_on_the_results": {"notes": ["DFT reaches this structure both by itself and after a learned potential has taken the relaxation's first steps. No distortion of lower symmetry was looked for, except any that an order of spins or orbitals brings, so the crystal may be unstable against one.", "The states at the Fermi level are averaged over about 0.1 eV. Its bands overlap so little that this average may be what gives it most of them, so they and the Sommerfeld coefficient are only rough.", "An atom of Cr has a shortest bond of 1.94 Å, against 1.78 in the starting structure. So it may have ended in a higher spin state than the real crystal's, and then the structure, moments and gap aren't the real one's.", "Through its 6 O, Cr shares edges with 2 Cr, and corners with 8 Re. Through its 6 O, Re shares edges with 2 Re, and corners with 8 Cr.", "Another structure of this formula, one from the Materials Project in space group Immm, lies 16 meV per atom above the crystal.", "The relaxed crystal is itself among the listed phases, one from the Materials Project, and the Materials Project or the COD lists a sample in its space group.", "In its magnetic order, a distortion strains the crystal by up to 0.3% and shifts atoms by up to 0.01 Å, which is averaged out in the structure that is given.", "Occupations of the d shells' natural orbitals, out of 1 for each spin, with U = 1 eV on Cr: Cr, majority 0.98, 0.95 × 2, 0.33, 0.31 and minority 0.24, 0.23, 0.11, 0.09, 0.08.", "The electrons with a U may settle in several states, and this is the lowest that a search found in this cell.", "It has no gap, as the valence and conduction bands overlap, by at least 0.07 eV.", "With spin–orbit coupling it has no gap, as the valence and conduction bands overlap by at least 0.03 eV. Without it there is none, as they overlap by at least 0.07 eV. The two overlaps come from different k-points, so a change in them needn't all be the coupling's.", "The crystal comes out as a metal with its U, which suits insulators: a U favours moments, and an order of charges or orbitals that would open a gap can be missed."]}, "run_times": {"relaxation_and_ground_state": ["r²SCAN+U single point, 7 runs: from 10 s (12 atoms, 72 k-points, spin-polarised) to 15 s (24 atoms, 24 k-points, spin-polarised, light settings) on 4 vCPUs, summing to 89 s.", "r²SCAN+U single point, 35 runs (spin-polarised): from 6 s (12 atoms, 216 k-points, light settings) to 74 s (24 atoms, 360 k-points) on 16 vCPUs (AMD EPYC), summing to 11 min.", "r²SCAN+U search for the lowest filling of the orbitals, 3 runs (spin-polarised, light settings): from 16 s (24 atoms, 12 k-points) to 2.5 min (12 atoms, 36 k-points) on 4 vCPUs (AMD EPYC), summing to 4.3 min.", "r²SCAN+U relaxation, 10 runs (spin-polarised): from 15 s (12 atoms, 120 k-points, 8 steps) to 95 s (24 atoms, 360 k-points, 5 steps) on 16 vCPUs, summing to 8.5 min.", "r²SCAN+U single point (24 atoms, 126 k-points, spin-polarised, light settings): 1.8 min on 16 vCPUs (AMD EPYC).", "r²SCAN+U single point with band energies, 3 runs (24 atoms, 360 k-points, spin-polarised): from 38 s (bands at 29 k-points) to 1.7 min (bands at 511 k-points) on 16 vCPUs (AMD EPYC), summing to 3.0 min.", "r²SCAN+U single point with density of states (24 atoms, 90 k-points, 720-point k-mesh for the density of states, spin-polarised): 39 s on 16 vCPUs (AMD EPYC).", "r²SCAN+U+SOC single point with density of states (24 atoms, 90 k-points, 720-point k-mesh for the density of states): 15 min on 16 vCPUs (AMD EPYC).", "r²SCAN+U+SOC single point with band energies (24 atoms, 90 k-points, bands at 14 k-points): 4.2 min on 16 vCPUs (AMD EPYC).", "Together these used 12 vCPU-hours."]}}